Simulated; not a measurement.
{"formula": "BiNi2SnO6", "space_group": "R3", "property": "magnetic ordering temperature, exchange couplings and magnons", "method": {"name": "r²SCAN linear response, with a classical Monte Carlo", "program": "The DFT code and UppASD 6.0.2"}, "notes": ["These values belong to the calculated collinear order, which may well not be the real one, and another order would have others.", "The spins are turned slightly, with all the electrons free to relax, and the energy is mapped on E = −Σ J e·e over pairs of unit vectors, so a positive J favours parallel spins.", "The response leaves out the U with which the crystal was relaxed.", "The model leaves out anisotropy, which can hold a collinear order against a small gain.", "The Curie–Weiss temperature is much rougher than an ordering temperature, and can have the wrong sign where couplings compete.", "A coupling's neighbours are the number of such pairs that an atom of its first site has, on average.", "An element's sites are numbered as they come in the structure.", "The values leave out spin–orbit coupling.", "The remaining notes are on the crystal's structure and ground state.", "In our tests on oxides of divalent Mn or Ni, the gap in r²SCAN with a U was mostly too narrow, by up to 1.8 eV.", "r²SCAN+U can choose the wrong magnetic order, or give one to a crystal that really has none."], "caution": "Some of these results are doubtful; see the notes after them.", "structure": {"cell": {"a": 5.344, "c": 14.21}, "sites": [["Bi", "3a", 0, 0, 0], ["Ni", "3a", 0, 0, 0.2099], ["Ni", "3a", 0, 0, 0.7147], ["Sn", "3a", 0, 0, 0.5077], ["O", "9b", 0.0272, 0.3552, 0.7819], ["O", "9b", 0.0644, 0.703, 0.2778]], "relaxed_in": "r²SCAN+U (U = 2.4 eV on Ni)", "starting_structure": "a calculated one from the Alexandria database"}, "values": {"neel_temperature_K": null, "mean_field_temperature_K": null, "curie_weiss_temperature_K": -157, "model_keeps_the_order": false, "magnon_bandwidth_meV": null, "mean_spins_with_what_they_induce_μB": {"Ni1": 2.07, "Ni2": 2.44}, "chief_couplings": [{"pair": "Ni1–Ni2", "distance_Å": 3.85, "neighbours": 3, "spins": "parallel", "J_meV": -2.9}, {"pair": "Ni1–Ni2", "distance_Å": 3.93, "neighbours": 3, "spins": "opposed", "J_meV": -11.1}, {"pair": "Ni1–Ni2", "distance_Å": 6.63, "neighbours": 3, "spins": "opposed", "J_meV": 0.8}, {"pair": "Ni1–Ni2", "distance_Å": 8.52, "neighbours": 6, "spins": "opposed", "J_meV": -0.6}, {"pair": "Ni2–Ni2", "distance_Å": 5.34, "neighbours": 6, "spins": "parallel", "J_meV": 2.1}, {"pair": "Ni2–Ni2", "distance_Å": 5.65, "neighbours": 6, "spins": "opposed", "J_meV": -0.9}]}, "ground_state": {"method": "r²SCAN+U", "program": "dft", "energy_above_hull_meV_per_atom": 66, "magnetic_order": "antiferromagnetic"}, "notes_on_the_results": {"notes": ["In this calculation it is an insulator, with a gap of 0.13 eV. That is judged on a k-mesh, between whose points so narrow a gap may close. The moments on Bi (0.11 μB), O1 (0.16 μB) and O2 (0.14 μB) count as induced, and not as spins. Induced moments are by Hirshfeld's partitioning.", "All of one atom's couplings add up to: Ni1 +24.6, Ni2 +45.7 meV. In such a sum each counts as positive where it favours this order. The model fades them out between 7 and 14 Å, and each sum is of the faded ones, though the chief couplings are given whole. In the model, parallel spins lie 38 meV per spin above this order, with the structure held.", "Cooled in UppASD, the model ends in another collinear order, 5.2 meV per spin below this order. That gain is 22.8% of the cooled state's energy. In that state the Ni1–Ni2 pairs at 3.85 Å that are parallel in this order have a mean cosine of −1.00, and the Ni2–Ni2 pairs at 5.65 Å that are opposed in this order have a mean cosine of +1.00.", "In a classical Monte Carlo (UppASD) the cooled state orders at 120 K, against 177 K in mean field. Since that state isn't the collinear order that was calculated, neither of its temperatures is given as a value. Couplings from small turns may not hold so far from the calculated order, so they suggest only that turning some spins would lower it.", "The response is on a k-mesh of 108 points, with a smearing of 0.05 eV. The DFT code warned that this smearing is too wide for a gap on that mesh, so the couplings may be far from those at 0 K. The DFT code warned that this mesh is coarse for partly filled bands, so the couplings may be far off.", "With the same couplings, quantum spins that all had one S would have mean-field and Curie–Weiss temperatures (S + 1)/S times as large as these classical ones. But the model's moments differ in size, and if the real spins do too, no such factor holds.", "For Cr, Mn, Fe and Ni, r²SCAN's couplings are usually too strong (judging by Alaei et al., arXiv:2504.15764). Classical spins order too low, which partly hides that in the temperature."]}, "run_times": {"this_property": ["r²SCAN single point (20 atoms, 64 k-points, spin-polarised, light settings): 43 s on 4 vCPUs (AMD EPYC).", "r²SCAN single point with exchange couplings (20 atoms, 108 k-points, spin-polarised): 3.1 min on 16 vCPUs (AMD EPYC).", "UppASD, classical Heisenberg Monte Carlo temperature scan with the model's ground state (4 spins and 376 couplings per cell, supercells of some thousands of spins): 5.5 min on 2 vCPUs (AMD EPYC).", "Together these used 64 vCPU-minutes."]}}